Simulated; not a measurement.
{"formula": "SrO2", "space_group": "I4/mmm", "property": "phonon spectrum", "method": {"name": "harmonic phonons by finite displacements in r²SCAN", "program": "The DFT code for the forces and phonopy 4.13 for the interpolation, with our own scripts for the force constants and sums", "known_error": "In our tests of r²SCAN on insulators without moments, the highest optical frequency at Γ, without any longitudinal shift, was typically 1.3% from the measured one (91 crystals) and the entropy at 298 K 1.2% (62), with nine in ten within about 6 and 4%, but one soft polar mode was 30% too low."}, "notes": ["The force constants are from frozen waves at 21 distinct wavevectors, on a superlattice that is at least 19 Å across.", "The LO–TO splitting is from Born charges and ε∞ found by perturbation theory with r²SCAN.", "The sums over the modes are given whether or not the crystal survives to each temperature, and leave out anharmonicity and thermal expansion.", "An instability between the calculated wavevectors could be missed, as could a weak one to a uniform strain.", "The Debye temperature is that of a Debye spectrum with the same mean frequency, and can lie far from the usual one, which rests on the sound waves.", "The dispersion's lines are in the reciprocal axes of the conventional cell, and run from Γ up to the wave that doubles the primitive cell. A point with * is interpolated, which is least sure for the lowest branches, and can make a real mode imaginary. At ζ = 0 the longitudinal modes have their shift for that direction.", "Wavevectors q are in the reciprocal axes of the conventional cell.", "The remaining notes are on the crystal's structure and ground state.", "A real form can lie above another if it is made at high pressure or temperature. DFT can also misrank two forms, as r²SCAN puts rutile above anatase, and hcp Co above bcc.", "The gap in r²SCAN is typically 20 to 30% too narrow, by our tests."], "caution": "Some of these results are doubtful; see the notes after them.", "values": {"has_imaginary_modes": null, "highest_frequency_cm-1": 929, "optical_frequencies_at_gamma_cm-1": [114, 114, 168, 210, 210, 928], "frequencies_at_zone_boundary_cm-1": {"q = (1/2, 0, 1/2)": [17, 92, 115, 159, 206, 225, 229, 344, 924], "q = (0, 0, 1)": [80, 80, 117, 117, 141, 239, 239, 312, 925], "q = (1/2, 1/2, 0)": [86, 137, 171, 191, 215, 224, 226, 275, 924]}, "dispersion_cm-1": {"(ζ, 0, 0)": {"ζ = 0": [0, 0, 0, 114, 114, 167, 210, 401, 928], "ζ = 1/4": [57, 79, 83, 133, 135, 188, 215, 382, 927], "ζ = 1/2": [29, 90, 112, 153, 210, 229, 240, 333, 924], "ζ = 3/4": [85, 99, 113, 147, 160, 237, 287, 290, 924], "ζ = 1": [80, 80, 117, 117, 141, 239, 239, 312, 925]}, "(ζ, ζ, 0)": {"ζ = 0": [0, 0, 0, 114, 114, 167, 210, 401, 928], "ζ = 1/8*": [32, 56, 100, 100, 129, 181, 214, 386, 927], "ζ = 1/4": [55, 99, 111, 168, 168, 199, 220, 339, 926], "ζ = 3/8*": [79, 127, 161, 183, 203, 219, 224, 292, 924], "ζ = 1/2": [86, 137, 171, 191, 215, 224, 226, 275, 924]}, "(0, 0, ζ)": {"ζ = 0": [0, 0, 0, 114, 114, 210, 210, 356, 928], "ζ = 1/4*": [32, 32, 66, 111, 111, 215, 215, 349, 929], "ζ = 1/2": [58, 58, 112, 115, 115, 225, 225, 332, 927], "ζ = 3/4*": [75, 75, 118, 118, 135, 235, 235, 318, 925], "ζ = 1": [80, 80, 117, 117, 141, 239, 239, 312, 925]}}, "density_of_states": {"bin_width_cm-1": 50, "percent_of_modes": [1, 15, 20, 18, 20, 5, 6, 2, 0, 0, 0, 0, 0, 0, 0, 0, 0, 0, 11]}, "mean_frequency_cm-1": 261, "mean_frequency_by_element_cm-1": {"Sr": 138, "O": 323}, "debye_temperature_of_the_mean_frequency_K": 501, "widest_gap_cm-1": 522, "branch_groups": [{"branches": 8, "range_cm-1": [0, 401], "kinetic_energy_percent": {"O": 63, "Sr": 37}}, {"branches": 1, "range_cm-1": [923, 929], "kinetic_energy_percent": {"O": 100}}], "zero_point_energy_meV_per_atom": 48.6, "vibrational_free_energy_meV_per_atom": {"50 K": 48, "100 K": 45, "200 K": 29, "298 K": 4, "600 K": -113, "1000 K": -326}, "vibrational_entropy_J_per_K_mol_atoms": {"50 K": 2.6, "100 K": 9.2, "200 K": 20.7, "298 K": 28.8, "600 K": 44.6, "1000 K": 56.9}, "isochoric_heat_capacity_J_per_K_mol_atoms": {"50 K": 5.8, "100 K": 13.4, "200 K": 19.2, "298 K": 21.3, "600 K": 23.6, "1000 K": 24.4}, "isochoric_specific_heat_at_298_K_J_per_g_K": 0.534, "mean_on_site_force_constant_N_per_m": {"Sr": 115, "O": 171}, "rms_displacement_along_one_axis_at_298_K_Å": null, "rms_displacement_along_one_axis_at_0_K_Å": null, "rms_displacement_by_axis_at_298_K_Å": null}, "measured": ["The measured highest Raman-active phonon that isn't an LO mode is 865 cm⁻¹, by Raman scattering (de Waal et al., Journal of Raman Spectroscopy, 1998).", "A measured frequency includes anharmonicity, which a harmonic one leaves out, and a mode that the measurement doesn't see can lie higher.", "Measured: heat capacity 69 J/(mol K) (298 K).", "Measured: heat capacity 16.5 cal/(mol K), or 23 J/(K·mol of atoms) (298.15 K).", "Measured: standard entropy 13 cal/(mol K), or 18.1 J/(K·mol of atoms) (single crystal, 298 K).", "Measured: standard entropy 59 J/(mol K) (298 K).", "Measured: standard entropy 54 J/(mol K)."], "structure": {"cell": {"a": 3.538, "c": 6.675}, "sites": [["Sr", "2a", 0, 0, 0], ["O", "4e", 0, 0, 0.3885]], "relaxed_in": "r²SCAN", "starting_structure": "a measured one from the Crystallography Open Database"}, "ground_state": {"method": "r²SCAN", "program": "dft", "energy_above_hull_meV_per_atom": 9, "magnetic_order": "none"}, "notes_on_the_results": {"notes": ["The mode of 17 cm⁻¹ at q = (1/2, 0, 1/2) is within the calculation's noise of zero, and so might be imaginary.", "The optical frequencies at Γ are without the shift of the longitudinal modes, which takes none above the highest.", "The zone's boundary is listed only where a wave doubles the cell. The softest mode there has 95% of its kinetic energy on O, and moves the atoms mostly perpendicular to c. O moves furthest.", "A mode at Γ or on the zone's boundary is too soft, beside the calculation's noise, to be sure of its frequency or that it's real, so the displacements are unsettled and may be far off, and the sums at 50 to 200 K are less sure than the rest.", "The remaining notes are on the crystal's structure and ground state.", "The crystal lies 9 meV per atom above another structure of this formula, one from OQMD in space group C2/c."]}, "run_times": {"this_property": ["r²SCAN single point, 25 runs: from 4 s (3 atoms, 512 k-points) to 21 s (12 atoms, 128 k-points) on 4 vCPUs (AMD EPYC), summing to 5.5 min.", "r²SCAN single point, 35 runs (24 atoms, 64 k-points): 10 to 22 s each on 16 vCPUs (AMD EPYC), summing to 8.1 min.", "r²SCAN DFPT permittivity and Born charges with their ground state (3 atoms, 200 k-points, further k-points of its own for the field's response): 6 s on 4 vCPUs (AMD EPYC).", "phonopy, phonon spectrum and thermal properties from given force constants (3 atoms): 3 s on 4 vCPUs (AMD EPYC).", "phonopy, phonon density of states from given force constants (3 atoms): 2 s on 4 vCPUs (AMD EPYC).", "phonopy, phonon dispersion from given force constants (3 atoms): 1 s on 4 vCPUs (AMD EPYC).", "Together these used 2.5 vCPU-hours."]}}